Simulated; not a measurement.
{"formula": "Sr2La2O5", "space_group": "Cmce", "property": "lattice thermal conductivity", "of": {"temperature_K": 300}, "method": {"name": "the phonons' Boltzmann equation with three-phonon, four-phonon and isotope scattering, and wave-like tunnelling between branches, on forces from r²SCAN", "program": "The DFT code, phono3py 4.13 and FourPhonon 1.3, with our own scripts for the force constants", "known_error": "In our test of r²SCAN near 300 K on 7 crystals with such strongly damped phonons, it was typically a factor of 1.4 from the measured value, and mostly too low."}, "notes": ["The crystal is taken as perfectly ordered, and any mixing of its elements on one kind of site, as in a solid solution, would usually lower the conductivity, and greatly if their masses differ widely.", "The conductivity is a mean over directions, for the perfect lattice as it is at 0 K, whether or not that survives to this temperature.", "The force constants were fitted to the forces in 78 randomly displaced supercells, with Born charges found by perturbation theory with r²SCAN.", "The strongest bonds set the cubic forces' share, which says little of a loosely held atom.", "The carriers' medians are weighted by the heat that each mode carries, and that of the free path needn't be the product of the other two. These medians follow whichever modes still carry the heat, so more scattering can raise them.", "Branches are counted from the lowest at each wavevector.", "The phonons' mesh has 490 wavevectors, and a listed mode's share of the heat is that of all its equivalent wavevectors together. The modes nearest Γ also stand for the longer waves that the mesh misses, so their shares, and those of the lowest frequencies, depend on the mesh.", "Tunnelling between branches is in the conductivity, and is left out of the shares of the heat and of the medians.", "The grains' walls are taken to scatter every phonon. The values by axis within one grain have the bulk crystal's tunnelling.", "An element's sites are numbered in the order in which the structure lists them.", "Wavevectors q are in the reciprocal axes of the conventional cell.", "The remaining notes are on the crystal's structure and ground state.", "The gap in r²SCAN is typically 20 to 30% too narrow, by our tests."], "caution": "Some of these results are doubtful; see the notes after them.", "structure": {"cell": {"a": 12.277, "b": 6.821, "c": 6.858}, "sites": [["Sr", "8d", 0.2063, 0, 0], ["La", "8f", 0, 0.1673, 0.667], ["O", "4a", 0, 0, 0], ["O", "16g", 0.13, 0.1585, 0.3481]], "relaxed_in": "r²SCAN", "starting_structure": "a calculated one from the Alexandria database"}, "values": {"conductivity_W_per_m_K": 2.2, "conductivity_by_axis_W_per_m_K": {"a": 2.3, "b": 1.9, "c": 2.3}, "isotopically_pure_conductivity_W_per_m_K": 2.2, "conductivity_in_100_nm_grains_W_per_m_K": 1.8, "conductivity_by_axis_within_one_100_nm_grain_W_per_m_K": {"a": 1.9, "b": 1.7, "c": 2.0}, "frequency_below_which_heat_is_carried_in_100_nm_grains_cm-1": {"50%": 71, "90%": 326}, "percent_of_heat_by_the_lowest_three_branches_in_100_nm_grains": 51, "lattice_thermal_diffusivity_mm2_per_s": 0.94, "isochoric_heat_capacity_MJ_per_m3_K": 2.29, "heat_carriers": {"median_free_path_nm": 10, "median_speed_km_per_s": 2.6, "median_lifetime_ps": 3.6, "percent_of_heat_capacity_that_carries_half_the_heat": 0.9}, "frequency_below_which_heat_is_carried_cm-1": {"50%": 55, "90%": 281}, "percent_of_heat_by_frequency_cm-1": {"0 to 50": 47, "50 to 100": 24, "100 to 150": 10, "150 to 200": 5, "200 to 250": 3, "250 to 300": 2, "300 to 350": 3, "350 to 400": 2, "over 400": 5}, "percent_of_heat_by_branch": {"1": 17, "2": 24, "3": 18, "4": 4, "5": 3, "6": 2, "7 to 54": 32}, "modes_that_carry_the_most_heat": [{"branch": 3, "at": "q = (1/5, 0, 0)", "equivalent_wavevectors": 2, "frequency_cm-1": 33, "speed_km_per_s": 6.0, "lifetime_ps": 31, "percent_of_heat": 5.6}, {"branch": 2, "at": "q = (1/5, 1/7, 0)", "equivalent_wavevectors": 4, "frequency_cm-1": 29, "speed_km_per_s": 3.4, "lifetime_ps": 19, "percent_of_heat": 2.6}, {"branch": 2, "at": "q = (1/5, 0, 1/7)", "equivalent_wavevectors": 4, "frequency_cm-1": 29, "speed_km_per_s": 3.2, "lifetime_ps": 20, "percent_of_heat": 2.4}, {"branch": 3, "at": "q = (0, 1/7, 0)", "equivalent_wavevectors": 2, "frequency_cm-1": 38, "speed_km_per_s": 5.2, "lifetime_ps": 12, "percent_of_heat": 2.4}, {"branch": 3, "at": "q = (0, 0, 1/7)", "equivalent_wavevectors": 2, "frequency_cm-1": 37, "speed_km_per_s": 5.2, "lifetime_ps": 11, "percent_of_heat": 2.2}, {"branch": 3, "at": "q = (1/5, 0, 1/7)", "equivalent_wavevectors": 4, "frequency_cm-1": 47, "speed_km_per_s": 5.2, "lifetime_ps": 7.1, "percent_of_heat": 2.2}, {"branch": 2, "at": "q = (1/5, 1/7, 1/7)", "equivalent_wavevectors": 8, "frequency_cm-1": 35, "speed_km_per_s": 3.1, "lifetime_ps": 11, "percent_of_heat": 2.1}, {"branch": 2, "at": "q = (1/5, 0, 0)", "equivalent_wavevectors": 2, "frequency_cm-1": 16, "speed_km_per_s": 2.9, "lifetime_ps": 45, "percent_of_heat": 2.0}], "heat_capacity_weighted_anharmonic_linewidth_percent_of_frequency": 4.7, "cubic_forces_at_classical_thermal_displacements_percent_of_harmonic": 13, "four_phonon_percent_of_heat_carrying_phonons_scattering": 10, "tunnelling_percent_of_conductivity": 25}, "ground_state": {"method": "r²SCAN", "program": "dft", "energy_above_hull_meV_per_atom": 60, "magnetic_order": "none"}, "notes_on_the_results": {"notes": ["The conductivity would be 9% higher without four-phonon scattering, and unchanged in the relaxation-time approximation.", "Our own correction for the longest sound waves, which phono3py's mesh samples poorly, gives 10% of the conductivity.", "Tunnelling isn't calculated again for the mean values without four-phonon scattering, with one isotope of each element and in grains, but is held at 0.54 W/(m K).", "By the fitted force constants, the lowest optical mode at Γ is 61 cm⁻¹, with 76% of its kinetic energy on Sr and 22% on La; and the lowest mode of the waves that double the cell, at the zone-boundary point q = (1, 0, 0), is 46 cm⁻¹, moving the atoms mostly along b, with 60% of its kinetic energy on La, 21% on Sr and 19% on O (16% on O2).", "At 300 K its phonons are strongly damped. Heat then also shifts their frequencies, which is left out, and can change the value by a third or more.", "A separate calculation of its harmonic spectrum, by frozen waves, found no imaginary mode at its own wavevectors."]}, "run_times": {"this_property": ["Drawing of randomly displaced supercells: 2 s on 4 vCPUs (AMD EPYC).", "r²SCAN single point, 74 runs: from 9 s (72 atoms, 4 k-points) to 35 s (90 atoms, 2×2×2 k-mesh) on 16 vCPUs, summing to 20 min.", "r²SCAN single point, 8 runs (54 atoms, 4 k-points): 22 to 25 s each on 4 vCPUs (AMD EPYC), summing to 3.1 min.", "r²SCAN DFPT permittivity and Born charges with their ground state (18 atoms, 36 k-points, further k-points of its own for the field's response): 14 s on 16 vCPUs (AMD EPYC).", "phono3py and FourPhonon, phonon Boltzmann transport with three-phonon scattering and randomly sampled four-phonon processes, after a fit of force constants to given forces (18 atoms, 490 three-phonon q-points): 7.1 min on 16 vCPUs (AMD EPYC).", "Together these used 7.5 vCPU-hours."]}}